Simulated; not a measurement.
{"formula": "Ba3NiRu2O9", "space_group": "P6_3/mmc", "property": "a calculation that gave no result", "of": {"calculation": "the electrons' response", "settings": {"functional": "hse06"}}, "method": {"name": "the electrons' response in HSE06, for the crystal as relaxed in r²SCAN+U (U = 2.4 eV on Ni)", "program": "dft"}, "notes": ["The remaining notes are on the crystal's structure and ground state.", "A non-collinear magnetic order, of which none was calculated, may be lower.", "r²SCAN+U can choose the wrong magnetic order, or give one to a crystal that really has none."], "caution": "The crystal's structure or ground state is in some doubt; see the notes after the results.", "structure": {"cell": {"a": 5.757, "c": 14.155}, "sites": [["Ba", "2b", 0, 0, 0.25], ["Ba", "4f", "1/3", "2/3", 0.0889], ["Ni", "2a", 0, 0, 0], ["Ru", "4f", "1/3", "2/3", 0.6538], ["O", "6h", 0.5163, 0.0326, 0.25], ["O", "12k", 0.1708, 0.3416, 0.5832]], "relaxed_in": "r²SCAN+U (U = 2.4 eV on Ni)", "starting_structure": "a calculated one from the Materials Project"}, "ground_state": {"method": "r²SCAN+U", "program": "dft", "energy_above_hull_meV_per_atom": 0, "magnetic_order": "antiferromagnetic"}, "notes_on_the_results": {"notes": ["It was stopped before it finished.", "The remaining notes are on the crystal's structure and ground state.", "In its magnetic order, a distortion shifts atoms by up to 0.05 Å, which is averaged out in the structure that is given.", "The crystal has moments on Ru, which has no U, and in our tests on such compounds the gap in r²SCAN+U was typically a third of HSE06's.", "The ground state leaves out spin–orbit coupling, which is strong on Ru, and can change or remove the moments, and with them the order and any gap."]}, "run_times": {"this_calculation": ["HSE06 single point (60 atoms, 12 k-points, spin-polarised): 2.8 min on 16 vCPUs (AMD EPYC).", "HSE06 DFPT permittivity and Born charges with their ground state, unfinished (60 atoms, 12 k-points, spin-polarised): 10 h on 32 vCPUs (AMD EPYC).", "Together these used 321 vCPU-hours."]}}